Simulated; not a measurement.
{"formula": "Zr4Al11Si", "space_group": "Pmmm", "property": "relaxed structure and formation energy", "method": {"name": "r²SCAN", "program": "dft", "known_error": "On alloys and other crystals with few anions or none in our tests, it missed measured formation enthalpies by 0.05 eV per atom and volumes by 1.5% on average. Its competing phases and elements may have used any of our builds. Put on one zero, their energies agreed within 0.13 meV per atom in nine of ten, but about one magnetic run in fifty ended in another state."}, "notes": ["A learned potential took the relaxation's first steps, and DFT finished it. No distortion of lower symmetry was looked for, except any that an order of spins or orbitals brings, so the crystal may be unstable against one.", "The hull is built from a list of measured and predicted phases of these elements, in the same method. Most of those were relaxed by a learned potential and then loosely by DFT, which in a few left the potential's cell as it was.", "In our tests the cohesive energies of 22 transition metals missed by 0.4 eV per atom on average, and a compound carries its elements' errors in proportion.", "The states at the Fermi level are averaged over about 0.1 eV.", "A label such as Zr1 counts that element's sites, in the structure's order.", "The formation energy is relative to ω-Zr (lower in r²SCAN than its usual form), fcc Al and diamond Si.", "Our list of phases has no other structure of this formula, so none was compared.", "The relaxed crystal is itself among the listed phases, one from the Materials Project."], "structure": {"cell": {"a": 3.967, "b": 4.007, "c": 17.131}, "sites": [["Zr", "2q", 0, 0, 0.1207], ["Zr", "2t", 0.5, 0.5, 0.3855], ["Al", "1b", 0.5, 0, 0], ["Al", "1d", 0.5, 0, 0.5], ["Al", "1e", 0, 0.5, 0], ["Al", "2q", 0, 0, 0.3715], ["Al", "2r", 0, 0.5, 0.2507], ["Al", "2s", 0.5, 0, 0.2508], ["Al", "2t", 0.5, 0.5, 0.1244], ["Si", "1g", 0, 0.5, 0.5]], "relaxed_in": "r²SCAN", "before_relaxation": {"source": "a calculated one from the Materials Project", "space_group": "Pmmm", "cell": {"a": 3.984, "b": 4.019, "c": 17.232}, "sites": [["Zr", "2q", 0, 0, 0.1199], ["Zr", "2t", 0.5, 0.5, 0.3851], ["Al", "1b", 0.5, 0, 0], ["Al", "1d", 0.5, 0, 0.5], ["Al", "1e", 0, 0.5, 0], ["Al", "2q", 0, 0, 0.3737], ["Al", "2r", 0, 0.5, 0.25], ["Al", "2s", 0.5, 0, 0.2503], ["Al", "2t", 0.5, 0.5, 0.1249], ["Si", "1g", 0, 0.5, 0.5]]}}, "values": {"formation_energy_eV_per_atom": -0.503, "energy_above_hull_meV_per_atom": 20, "cohesive_energy_eV_per_atom": 4.69, "band_gap_eV": 0.0, "states_at_fermi_level_per_eV_per_atom": 0.29, "unenhanced_sommerfeld_coefficient_mJ_per_K2_per_mol_of_atoms": 0.68, "density_g_per_cm3": 4.21, "volume_Å3_per_atom": 17.02, "magnetic_order": "none", "dimensions_of_bonding": 3, "is_polar": false, "nearest_neighbours_Å": {"Zr–Si": 2.79, "Zr–Al": 2.8, "Al–Al": 2.82}, "neighbours": {"Zr1": "12 Al at 2.82 to 2.99 Å [cuboctahedron]", "Zr2": "2 Si at 2.79 Å and 10 Al at 2.80 to 3.06 Å [cuboctahedron]", "Al1, Al3, Al5 and Al6": "8 Al at 2.82 to 2.95 Å and 4 Zr at 2.87 to 3.06 Å [cuboctahedron]", "Al2": "4 Zr at 2.80 Å, 4 Si at 2.82 Å and 4 Al at 2.96 Å [cuboctahedron]", "Al4": "4 Zr at 2.83 Å, 6 Al (2 at 2.87, 2 at 2.88 and 2 at 2.96 Å) and 2 Si at 2.98 Å [cuboctahedron]", "Al7": "4 Zr at 2.82 Å and 8 Al (2 at 2.91, 4 at 2.93 and 2 at 2.95 Å) [cuboctahedron]", "Si": "4 Zr at 2.79 Å and 8 Al (4 at 2.82 and 4 at 2.98 Å) [cuboctahedron]"}, "shortest_distances_of_other_pairs_Å": {"Zr–Zr": 3.92, "Si–Si": 3.97}, "lowest_mixture_of_other_formulas": [{"formula": "ZrAl3", "space_group": "I4/mmm", "share_of_atoms": 0.917, "formation_energy_eV_per_atom": -0.525, "structure_is_from": "the Materials Project"}, {"formula": "ZrSi2", "space_group": "Cmcm", "share_of_atoms": 0.062, "formation_energy_eV_per_atom": -0.658, "structure_is_from": "the Materials Project"}, {"formula": "Si", "share_of_atoms": 0.021}], "energy_above_that_mixture_meV_per_atom": 20}, "notes_on_the_results": {"notes": ["No moments survive from a start with parallel spins."]}, "run_times": {"relaxation_and_ground_state": ["The learned potential PET-MAD, first guess at the structure, which DFT may not use (16 atoms): 13 s on 4 vCPUs (AMD EPYC).", "r²SCAN single point, 2 runs (16 atoms): 10 s (140 k-points, light settings) and 11 s (32 k-points, spin-polarised) on 4 vCPUs (AMD EPYC).", "r²SCAN single point, 2 runs (16 atoms): 8 s (140 k-points, spin-polarised, light settings) and 10 s (324 k-points) on 16 vCPUs (AMD EPYC).", "r²SCAN relaxation, 2 runs (16 atoms): 11 s (324 k-points, 4 steps) and 12 s (160 k-points, 5 steps) on 16 vCPUs (AMD EPYC).", "r²SCAN single point with band energies (16 atoms, 180 k-points, bands at 184 k-points): 10 s on 16 vCPUs (AMD EPYC).", "Together these used 16 vCPU-minutes."]}}